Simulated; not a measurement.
{"material": "amorphous SiO₂/largely crystalline HfO₂ with an oxide layer of 75% Pr and 25% Zr", "family": "dipole layers between amorphous silica and largely crystalline hafnia", "design": {"dopant": "Zr", "codopant": "Pr", "share": 75}, "added_cations_1e14_per_cm2": {"Pr": 5.44, "Zr": 1.81}, "method": "Learned potentials made this structure. NEP89 quenched the two films, and PET-MAD relaxed them, and then, with every mass set to 25 u, melted the middle of the stack at 5000 K, held it at 3200 K for 4.5 ps, cooled it to 1400 K in 9 ps and then to 100 K, and relaxed it. r²SCAN in our DFT code at 500 eV (PAW, Γ point, dipole correction) then relaxed it for up to 12 steps, towards 0.12 eV/Å. Atoms tagged 0 stayed where the potentials put them, and those tagged 2 moved as one body. The undoped stacks' and crystalline oxides' values were calculated beforehand in our DFT code, with the same PAW files. A threshold shift is the vacuum step of a blank, which is the same stack with a layer of HfO₂, less this stack's. The learned potential is poor for open 4f shells, so it melted La in place of Pr, and only the DFT relaxation tells the two apart. There Pr is trivalent, with its 4f electrons held in the core, so their levels are left out of the gap.", "check_against_measurements": "This method missed its check: for six elements, differences between mean shifts were 0.32 V off, where 0.25 was allowed and predicting no change gives 0.44. That supports a large change's direction, and not its size. The other quantities are unchecked. No measured shift was compared for Pr. No measured shift was compared for Zr.", "limits": "There is no silicon channel, gate metal or fixed charge, and the layer was put at the interface by hand. The potentials have no explicit long-range electrostatics. PET-MAD's energies favour large dipoles more than r²SCAN's do, so it probably exaggerates differences between layers. The slab's free faces can set its gap. The melt's height is fixed by an assumed volume for each oxide, which the added thickness mostly repeats.", "note": "This is one small glass. Its step scatters from glass to glass by 0.6 to 1.2 V, depending on the layer, so only the mean of many is a prediction. A state's shares are as our DFT code divides it among the atoms, and another division would give other shares.", "caution": "Some of these results are doubtful; see the notes after them.", "zero_of_the_shifts": "The blank only adds HfO₂ to HfO₂, which should shift nothing, yet its vacuum step lies 0.26 ± 0.05 V from that of the stack with no layer, for an unknown cause. So the zero of these shifts is unsure by about that much, and those from the blank were mostly more negative than the measured ones.", "threshold_shift_of_all_cells_V": {"mean": -0.411, "standard_error": 0.062, "cells": 128, "mean_from_the_stack_with_no_layer": -0.146}, "r2SCAN": {"vacuum_step_hafnia_less_silica_eV": -1.575, "slab_gap_eV": 4.268, "highest_filled_state_shares": {"O": 0.95, "Si": 0.03, "Hf": 0.0, "Pr": 0.01, "Zr": 0.0}, "lowest_empty_state_shares": {"O": 0.39, "Si": 0.0, "Hf": 0.58, "Pr": 0.01, "Zr": 0.02}, "threshold_shift_V": 0.236, "largest_force_left_eV_per_angstrom": 0.109, "dopants": {"Pr": {"effective_coordination_number": 5.99, "oxygen_bond_angstrom": 2.46, "share_of_its_oxygens_on_Si": 0.5, "share_of_its_oxygens_on_Hf": 0.58}, "Zr": {"effective_coordination_number": 5.78, "oxygen_bond_angstrom": 2.091, "share_of_its_oxygens_on_Si": 0.42, "share_of_its_oxygens_on_Hf": 0.67}}, "Si_O_Si_bridges": 40, "oxygens_on_one_Si": 16, "O_O_bonds": 0}, "structure_from_the_learned_potentials": {"cell_angstrom": [10.5, 10.5, 30.0], "elements": "O Si O O O O Si O O O Si O O O Si O O Si O Si O Si O O O Si O Si Si O Si Si O O O O Si O O O O O Si O O O O O Si Si Si Si O O O O O O O O Si O O Si Si Si O O Si O Si O Hf O O O Hf Hf Hf O O O Hf Hf O O O Hf Hf O O Hf O O O O Hf O O Hf Hf Hf O O O O O O Hf O Hf O O O O O Hf O Hf Hf O Hf O Hf O O O O O O Hf O Hf O O O O O Hf Hf O O O O O O O O O Pr O O O Pr O O O Pr Pr Zr Pr O Zr Pr O", "tags": "101011110110010110111010100010111101110000100001001010100100000101101100222222211122122112121111122112221122211121212121212121212211221212111211111111111111111111111", "positions_angstrom": [[9.285, 3.326, 15.863], [9.276, 6.598, 9.038], [0.659, 0.641, 10.69], [2.996, 5.014, 5.321], [5.584, 5.112, 10.192], [7.34, 7.304, 12.944], [0.712, 5.75, 12.665], [5.07, 8.018, 14.218], [1.563, 6.036, 7.052], [8.669, 6.475, 10.54], [9.865, 1.271, 11.498], [9.256, 2.443, 7.606], [2.486, 1.594, 9.046], [8.391, 0.669, 11.206], [8.118, 1.306, 7.495], [9.818, 2.853, 11.092], [5.809, 0.084, 10.671], [5.619, 5.34, 8.592], [3.368, 0.75, 11.33], [2.11, 1.401, 10.559], [4.995, 3.916, 12.497], [3.418, 9.474, 7.575], [2.01, 9.91, 13.461], [8.483, 7.932, 8.52], [2.39, 7.821, 15.329], [4.455, 5.193, 6.024], [5.246, 6.572, 5.662], [1.819, 4.564, 6.389], [5.953, 0.248, 16.193], [4.248, 5.209, 7.682], [0.977, 0.526, 14.008], [0.62, 3.683, 10.542], [0.652, 5.169, 11.127], [0.97, 4.639, 13.769], [0.328, 7.123, 8.985], [7.46, 4.843, 12.077], [6.495, 7.285, 14.357], [1.91, 2.898, 11.172], [0.644, 3.569, 8.893], [4.739, 2.2, 7.738], [10.146, 8.079, 6.611], [4.772, 8.794, 7.0], [8.271, 6.244, 12.102], [6.522, 4.073, 8.073], [7.016, 1.912, 6.461], [3.622, 9.763, 9.178], [6.17, 6.789, 8.12], [4.686, 6.113, 16.918], [5.922, 2.996, 6.982], [5.887, 7.631, 6.747], [7.006, 1.167, 10.465], [8.675, 8.676, 7.094], [10.241, 0.994, 13.054], [8.685, 10.321, 7.143], [7.389, 10.258, 15.634], [0.257, 4.085, 6.286], [2.465, 3.141, 6.91], [9.671, 6.329, 12.963], [2.119, 8.528, 7.428], [7.323, 1.287, 8.91], [10.026, 3.853, 7.739], [3.101, 0.407, 6.842], [5.366, 3.873, 5.722], [4.274, 10.02, 10.662], [0.922, 7.451, 7.491], [6.136, 4.137, 11.42], [6.593, 2.641, 10.953], [9.201, 5.213, 8.14], [4.888, 5.128, 15.62], [4.063, 8.774, 11.634], [3.167, 1.871, 7.59], [7.318, 8.254, 6.257], [9.669, 2.354, 23.149], [8.314, 9.357, 24.61], [3.064, 5.853, 24.619], [8.314, 5.853, 24.611], [9.682, 5.852, 23.142], [7.013, 4.101, 24.248], [9.682, 9.355, 23.141], [9.272, 9.295, 17.326], [1.886, 9.747, 20.068], [3.366, 2.691, 16.666], [1.767, 7.603, 24.249], [7.019, 7.604, 24.241], [3.897, 5.879, 20.956], [8.256, 0.617, 22.659], [5.864, 2.356, 24.677], [7.301, 8.662, 17.488], [0.061, 5.85, 18.897], [3.006, 4.096, 22.668], [5.494, 9.454, 17.109], [1.759, 0.605, 24.256], [7.525, 7.561, 15.659], [1.426, 8.755, 17.577], [9.322, 5.816, 20.894], [1.148, 7.298, 19.89], [0.226, 2.538, 19.413], [0.612, 2.354, 24.679], [5.535, 4.101, 22.864], [3.363, 0.639, 20.488], [2.952, 3.913, 20.61], [4.43, 5.854, 23.147], [0.286, 4.101, 22.866], [5.874, 5.859, 24.669], [4.005, 1.065, 18.647], [9.267, 4.06, 18.857], [3.018, 7.606, 22.665], [5.534, 0.608, 22.865], [4.418, 2.355, 23.156], [7.049, 2.138, 20.233], [0.085, 9.141, 19.144], [6.719, 5.79, 20.748], [5.875, 9.352, 24.671], [7.356, 9.421, 19.573], [5.545, 7.605, 22.853], [9.437, 2.438, 21.029], [7.012, 0.606, 24.248], [4.273, 2.405, 21.089], [4.429, 9.355, 23.149], [2.907, 7.889, 20.584], [3.055, 2.356, 24.637], [8.027, 7.448, 20.503], [8.256, 4.095, 22.66], [4.996, 2.749, 17.84], [0.622, 5.857, 24.673], [9.473, 9.244, 21.024], [3.063, 9.357, 24.621], [4.268, 9.384, 21.064], [0.286, 0.608, 22.866], [3.005, 0.617, 22.67], [2.919, 7.268, 17.162], [3.958, 7.529, 18.935], [1.761, 4.101, 24.255], [8.306, 2.356, 24.628], [1.83, 1.792, 14.571], [0.296, 7.604, 22.856], [6.548, 4.226, 18.639], [8.269, 7.606, 22.655], [8.181, 0.551, 20.515], [7.875, 3.986, 20.414], [6.875, 7.02, 18.541], [0.622, 9.351, 24.672], [9.907, 6.046, 16.892], [1.861, 2.063, 20.422], [4.72, 0.713, 15.271], [9.706, 0.65, 19.151], [1.764, 6.978, 12.74], [0.766, 2.05, 17.536], [6.138, 5.709, 14.715], [9.055, 1.178, 16.548], [1.784, 5.786, 17.591], [3.518, 4.8, 14.886], [6.474, 1.456, 17.221], [1.2, 4.005, 15.886], [0.283, 10.396, 15.345], [5.646, 3.756, 16.095], [4.026, 4.198, 18.968], [4.006, 2.621, 13.962], [10.376, 8.037, 15.649], [5.297, 5.848, 19.221], [2.559, 0.576, 16.781], [9.333, 7.512, 19.005], [3.164, 8.246, 13.371], [7.906, 4.879, 16.621], [1.168, 4.379, 19.812]]}, "structure_after_r2SCAN": {"cell_angstrom": [10.5, 10.5, 30.0], "elements": "O Si O O O O Si O O O Si O O O Si O O Si O Si O Si O O O Si O Si Si O Si Si O O O O Si O O O O O Si O O O O O Si Si Si Si O O O O O O O O Si O O Si Si Si O O Si O Si O Hf O O O Hf Hf Hf O O O Hf Hf O O O Hf Hf O O Hf O O O O Hf O O Hf Hf Hf O O O O O O Hf O Hf O O O O O Hf O Hf Hf O Hf O Hf O O O O O O Hf O Hf O O O O O Hf Hf O O O O O O O O O Pr O O O Pr O O O Pr Pr Zr Pr O Zr Pr O", "tags": "101011110110010110111010100010111101110000100001001010100100000101101100222222211122122112121111122112221122211121212121212121212211221212111211111111111111111111111", "positions_angstrom": [[9.016, 3.079, 15.644], [9.276, 6.598, 9.038], [0.606, 0.571, 10.597], [2.996, 5.014, 5.321], [5.562, 5.083, 10.188], [7.152, 7.238, 12.83], [0.545, 5.686, 12.596], [4.882, 7.873, 14.146], [1.563, 6.036, 7.052], [8.59, 6.465, 10.501], [9.768, 1.162, 11.367], [9.256, 2.443, 7.606], [2.486, 1.594, 9.046], [8.313, 0.522, 11.12], [8.118, 1.306, 7.495], [9.703, 2.739, 10.97], [5.747, 0.067, 10.662], [5.619, 5.34, 8.592], [3.303, 0.728, 11.341], [2.047, 1.358, 10.535], [4.92, 3.797, 12.448], [3.418, 9.474, 7.575], [1.794, 9.762, 13.253], [8.483, 7.932, 8.52], [2.158, 7.739, 15.139], [4.455, 5.193, 6.024], [5.246, 6.572, 5.662], [1.819, 4.564, 6.389], [5.676, -0.014, 15.931], [4.248, 5.209, 7.682], [0.765, 0.345, 13.844], [0.509, 3.609, 10.523], [0.431, 5.1, 11.071], [0.679, 4.549, 13.676], [0.328, 7.123, 8.985], [7.422, 4.78, 12.061], [6.298, 7.13, 14.226], [1.788, 2.831, 11.194], [0.644, 3.569, 8.893], [4.739, 2.2, 7.738], [10.146, 8.079, 6.611], [4.772, 8.794, 7.0], [8.159, 6.219, 12.04], [6.522, 4.073, 8.073], [7.016, 1.912, 6.461], [3.622, 9.763, 9.178], [6.17, 6.789, 8.12], [4.424, 5.876, 16.722], [5.922, 2.996, 6.982], [5.887, 7.631, 6.747], [6.952, 1.125, 10.441], [8.675, 8.676, 7.094], [10.054, 0.882, 12.93], [8.685, 10.321, 7.143], [7.097, 10.027, 15.319], [0.257, 4.085, 6.286], [2.465, 3.141, 6.91], [9.554, 6.404, 12.921], [2.119, 8.528, 7.428], [7.323, 1.287, 8.91], [10.026, 3.853, 7.739], [3.101, 0.407, 6.842], [5.366, 3.873, 5.722], [4.226, 10.002, 10.667], [0.922, 7.451, 7.491], [6.081, 4.07, 11.414], [6.587, 2.598, 10.937], [9.201, 5.213, 8.14], [4.638, 4.943, 15.388], [4.003, 8.733, 11.595], [3.167, 1.871, 7.59], [7.318, 8.254, 6.257], [9.271, 2.108, 22.883], [7.916, 9.111, 24.344], [2.666, 5.607, 24.353], [7.916, 5.607, 24.345], [9.284, 5.606, 22.876], [6.615, 3.855, 23.982], [9.284, 9.108, 22.875], [8.98, 9.086, 17.094], [1.532, 9.518, 19.784], [3.092, 2.498, 16.405], [1.369, 7.357, 23.983], [6.621, 7.358, 23.975], [3.528, 5.637, 20.693], [7.858, 0.371, 22.393], [5.466, 2.109, 24.411], [7.024, 8.426, 17.304], [-0.263, 5.625, 18.636], [2.608, 3.85, 22.402], [5.239, 9.204, 16.871], [1.362, 0.359, 23.99], [7.354, 7.327, 15.507], [1.093, 8.468, 17.355], [8.961, 5.577, 20.631], [0.775, 7.069, 19.661], [-0.128, 2.298, 19.152], [0.214, 2.108, 24.413], [5.137, 3.855, 22.598], [2.999, 0.402, 20.209], [2.602, 3.671, 20.339], [4.032, 5.608, 22.881], [-0.112, 3.855, 22.6], [5.476, 5.613, 24.403], [3.681, 0.83, 18.381], [8.927, 3.834, 18.59], [2.62, 7.36, 22.399], [5.136, 0.362, 22.599], [4.02, 2.109, 22.89], [6.672, 1.914, 19.964], [-0.27, 8.914, 18.886], [6.357, 5.524, 20.511], [5.477, 9.106, 24.405], [7.01, 9.196, 19.332], [5.147, 7.359, 22.587], [9.065, 2.195, 20.766], [6.615, 0.36, 23.982], [3.9, 2.157, 20.834], [4.031, 9.109, 22.883], [2.544, 7.653, 20.321], [2.658, 2.11, 24.371], [7.674, 7.188, 20.243], [7.859, 3.848, 22.394], [4.705, 2.507, 17.574], [0.225, 5.611, 24.407], [9.113, 9.016, 20.76], [2.665, 9.11, 24.355], [3.889, 9.146, 20.808], [-0.112, 0.362, 22.6], [2.607, 0.371, 22.404], [2.633, 7.022, 16.919], [3.62, 7.297, 18.693], [1.363, 3.855, 23.989], [7.908, 2.109, 24.362], [1.604, 1.607, 14.429], [-0.102, 7.358, 22.59], [6.24, 4.003, 18.35], [7.871, 7.36, 22.389], [7.81, 0.331, 20.252], [7.517, 3.748, 20.141], [6.535, 6.798, 18.35], [0.224, 9.105, 24.406], [9.642, 5.796, 16.652], [1.496, 1.826, 20.167], [4.399, 0.448, 15.056], [9.312, 0.443, 18.868], [1.681, 6.826, 12.58], [0.476, 1.773, 17.312], [5.923, 5.551, 14.553], [8.763, 0.922, 16.278], [1.51, 5.538, 17.334], [3.247, 4.66, 14.678], [6.195, 1.211, 16.947], [0.909, 3.743, 15.748], [0.051, 10.184, 15.155], [5.362, 3.526, 15.804], [3.724, 3.928, 18.731], [3.784, 2.463, 13.851], [10.086, 7.805, 15.426], [4.955, 5.605, 18.969], [2.264, 0.326, 16.519], [8.967, 7.28, 18.726], [3.009, 8.128, 13.249], [7.627, 4.63, 16.381], [0.834, 4.133, 19.518]]}, "notes_on_the_results": {"known_limit": "Where our DFT code holds a lanthanide's 4f shell in the core, it uses pslibrary's PAW files with an added f projector. That projector was set by agreement with VASP, so a repeat in VASP isn't wholly independent. "}, "run_times": ["melt and quench of 2 cells with the learned potential PET-MAD, 64 runs (165 atoms): 2,134 to 5,197 s each on 4 vCPUs (AMD EPYC, Intel Xeon).", "r²SCAN relaxation in our DFT code, 128 runs (165 atoms): 143 to 984 s each on 16 vCPUs (AMD EPYC, Intel Xeon).", "HSE06 single point in our DFT code, 4 runs (165 atoms): 661 to 1,002 s each on 16 vCPUs (AMD EPYC, Intel Xeon)."]}